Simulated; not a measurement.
{"material": "amorphous SiO₂/largely crystalline HfO₂ with an oxide layer of 50% La and 50% Lu, at 10.9×10¹⁴ cations/cm²", "family": "thinner and thicker dipole layers between amorphous silica and largely crystalline hafnia", "design": {"dopant": "La", "codopant": "Lu", "share": 50, "cations": 12}, "added_cations_1e14_per_cm2": {"La": 5.44, "Lu": 5.44}, "method": "Learned potentials made this structure. NEP89 quenched the two films, and PET-MAD relaxed them, and then, with every mass set to 25 u, melted the middle of the stack at 5000 K, held it at 3200 K for 4.5 ps, cooled it to 1400 K in 9 ps and then to 100 K, and relaxed it. r²SCAN at 500 eV (PAW, Γ point, dipole correction) then relaxed it for up to 12 steps, towards 0.12 eV/Å. Atoms tagged 0 stayed where the potentials put them, and those tagged 2 moved as one body. The undoped stacks' and crystalline oxides' values were calculated beforehand in the DFT code, with the same PAW files. A threshold shift is the vacuum step of a blank, which is the same stack with a layer of HfO₂, less this stack's. The blank's layer has as many cations as this one. What HSE06 adds to the blank is taken from a blank with eight. No cell was tested for whether bonds still join the silica to the hafnia.", "check_against_measurements": "At this dose the method failed its check. With La, Al and Y, mean shifts from the blank were 0.37 V off, where predicting no shift gives 0.29, though the three came out in the measured order. From the stack with no layer, which wasn't the check's zero, they were 0.20 V off. The measured values were interpolated or scaled from other doses, and the other elements and quantities are unchecked at this one. Measured with La alone, in other stacks: −55 mV for each 10¹⁴/cm² (Suarez-Segovia et al., IEEE Electron Device Letters), and −0.35 V from a cap of unknown dose (Sato et al., VLSI Symposium 2008). No measured shift was compared for Lu.", "limits": "There is no silicon channel, gate metal or fixed charge, and the layer was put at the interface by hand. The potentials have no explicit long-range electrostatics. PET-MAD's energies favour large dipoles more than r²SCAN's do, so it probably exaggerates differences between layers. The slab's free faces can set its gap. The melt's height is fixed by an assumed volume for each oxide, which the added thickness mostly repeats.", "note": "This is one small glass. Its step scatters from glass to glass by 0.6 to 1.2 V, depending on the layer, so only the mean of many is a prediction. A state's shares are as the DFT code divides it among the atoms, and another division would give other shares.", "zero_of_the_shifts": "The blank only adds HfO₂ to HfO₂, which should shift nothing, yet its vacuum step lies 0.41 ± 0.05 V from that of the stack with no layer, for an unknown cause. So the zero of these shifts is unsure by about that much, and those from the blank were mostly more negative than the measured ones.", "threshold_shift_of_all_cells_V": {"mean": -0.626, "standard_error": 0.07, "cells": 127, "mean_from_the_stack_with_no_layer": -0.213}, "r2SCAN": {"vacuum_step_hafnia_less_silica_eV": -1.393, "slab_gap_eV": 4.177, "highest_filled_state_shares": {"O": 0.89, "Si": 0.0, "Hf": 0.02, "La": 0.02, "Lu": 0.06}, "lowest_empty_state_shares": {"O": 0.41, "Si": 0.0, "Hf": 0.2, "La": 0.37, "Lu": 0.02}, "threshold_shift_V": -0.045, "largest_force_left_eV_per_angstrom": 0.334, "dopants": {"La": {"effective_coordination_number": 5.57, "oxygen_bond_angstrom": 2.421, "share_of_its_oxygens_on_Si": 0.45, "share_of_its_oxygens_on_Hf": 0.55}, "Lu": {"effective_coordination_number": 5.72, "oxygen_bond_angstrom": 2.22, "share_of_its_oxygens_on_Si": 0.47, "share_of_its_oxygens_on_Hf": 0.53}}, "Si_O_Si_bridges": 39, "oxygens_on_one_Si": 18, "O_O_bonds": 0}, "structure_from_the_learned_potentials": {"cell_angstrom": [10.5, 10.5, 31.0], "elements": "O Si Si O O Si Si O O Si O O O O O O Si Si O O O O O Si O O O O O Si O O Si Si Si O O O O O Si O Si O O Si O Si O O O O O O Si Si Si O Si O Si O O O O O Si Si Si O O O O O Hf O O O O O Hf O Hf O Hf O O O O Hf O O O O O Hf O Hf Hf O Hf O O Hf Hf O O O O Hf O O Hf O O Hf Hf O Hf Hf O Hf Hf O O O Hf O O O O Hf O Hf O O Hf Hf O O O O O O O O La La Lu Lu O Lu O O Lu La O O O O La O La O Lu Lu La O O O O O O O", "tags": "100010010110110111110011000011111010011100101100100110011100101100100111222212212121221211222221122221211212112212211212111111212112211222111111111111111111111111111111111111", "positions_angstrom": [[1.126, 2.348, 10.915], [0.858, 0.258, 6.666], [0.683, 7.931, 6.318], [0.767, 7.976, 7.949], [5.916, 6.62, 19.921], [5.648, 7.048, 6.573], [1.409, 3.101, 6.731], [3.01, 0.815, 17.559], [6.904, 7.275, 5.521], [5.234, 6.815, 11.339], [1.745, 3.914, 12.907], [8.52, 2.298, 8.194], [2.934, 1.527, 12.632], [3.571, 1.882, 10.123], [2.857, 6.079, 8.038], [5.245, 0.429, 11.659], [2.15, 8.133, 14.161], [5.646, 4.061, 16.32], [9.856, 9.752, 12.79], [2.199, 9.035, 10.011], [10.346, 3.455, 6.473], [1.143, 9.414, 5.784], [8.442, 2.759, 10.98], [9.303, 9.374, 11.373], [4.306, 6.373, 5.917], [8.108, 4.556, 6.972], [7.948, 8.412, 7.605], [8.141, 2.042, 5.721], [7.833, 10.102, 11.29], [7.7, 2.608, 9.576], [8.458, 5.438, 11.824], [2.727, 4.286, 10.108], [2.652, 8.125, 11.236], [8.178, 8.204, 5.985], [6.461, 0.1, 10.617], [1.36, 10.481, 8.189], [1.685, 6.778, 5.79], [0.458, 1.724, 13.568], [6.11, 9.454, 9.532], [1.878, 8.522, 12.586], [8.206, 0.493, 6.274], [6.148, 6.028, 7.721], [7.524, 9.311, 17.145], [6.993, 0.261, 7.369], [9.246, 7.714, 11.264], [4.223, 1.716, 11.636], [1.627, 2.932, 8.318], [8.802, 3.104, 6.797], [10.138, 9.612, 9.966], [5.395, 8.51, 7.302], [6.852, 3.969, 9.223], [6.587, 1.461, 9.78], [2.185, 6.622, 10.717], [9.749, 0.4, 6.788], [2.838, 5.842, 6.444], [2.235, 2.772, 9.806], [8.176, 6.602, 10.767], [5.279, 5.917, 12.68], [6.639, 9.308, 8.038], [1.596, 1.596, 6.098], [1.477, 2.319, 12.537], [2.412, 4.269, 6.158], [4.24, 8.097, 11.556], [6.251, 8.296, 16.988], [9.667, 7.594, 5.795], [8.064, 9.692, 5.279], [3.083, 5.759, 9.617], [0.899, 9.18, 9.039], [7.376, 5.182, 8.289], [8.352, 6.098, 9.229], [9.263, 4.251, 13.973], [6.718, 7.267, 10.958], [4.6, 6.407, 23.909], [4.27, 8.156, 25.72], [3.122, 9.907, 25.294], [7.079, 4.657, 25.674], [6.16, 2.683, 19.846], [9.523, 8.16, 25.717], [7.122, 9.91, 23.714], [3.114, 7.225, 17.121], [0.458, 1.157, 24.188], [0.776, 4.674, 22.133], [5.715, 4.656, 24.196], [8.309, 6.43, 16.292], [3.125, 2.906, 25.292], [1.827, 4.662, 25.67], [0.654, 6.038, 19.875], [7.128, 6.401, 23.712], [0.912, 2.979, 19.977], [6.965, 9.864, 21.603], [4.598, 2.907, 23.901], [4.596, 9.91, 23.91], [9.849, 6.41, 23.904], [1.825, 1.157, 25.66], [9.522, 4.662, 25.721], [2.007, 9.93, 21.373], [8.298, 8.339, 21.338], [8.378, 6.407, 25.297], [5.713, 1.159, 24.199], [9.52, 1.153, 25.716], [8.376, 2.908, 25.302], [8.511, 8.428, 18.187], [1.872, 2.911, 23.708], [2.071, 2.956, 21.635], [9.861, 7.733, 16.254], [7.128, 2.907, 23.716], [3.056, 1.24, 21.03], [9.848, 2.911, 23.912], [0.391, 10.086, 20.057], [9.99, 1.391, 20.443], [9.842, 9.907, 23.899], [7.081, 8.157, 25.666], [9.749, 4.417, 19.483], [1.872, 9.904, 23.707], [1.877, 6.406, 23.708], [7.098, 2.735, 21.565], [7.193, 6.539, 21.547], [4.267, 1.161, 25.72], [4.422, 8.093, 20.364], [3.124, 6.406, 25.295], [9.445, 2.506, 16.104], [9.212, 4.558, 15.969], [1.935, 6.288, 21.564], [8.57, 6.083, 20.071], [3.273, 4.513, 21.408], [2.642, 6.561, 14.04], [0.463, 4.661, 24.193], [9.525, 2.101, 18.66], [1.829, 8.159, 25.664], [8.234, 0.828, 21.124], [0.687, 8.032, 21.846], [8.376, 9.906, 25.296], [7.078, 1.161, 25.675], [1.897, 5.995, 18.146], [5.841, 8.057, 22.083], [4.269, 4.653, 25.715], [0.462, 8.161, 24.189], [5.71, 8.158, 24.196], [8.932, 3.306, 20.989], [0.657, 0.153, 16.481], [6.337, 4.661, 21.927], [5.916, 1.118, 22.134], [7.064, 0.279, 17.586], [5.786, 9.602, 20.007], [0.052, 6.049, 15.295], [3.242, 8.944, 15.042], [4.67, 0.907, 19.008], [1.157, 2.271, 17.361], [7.304, 6.487, 18.158], [7.739, 2.304, 17.473], [3.141, 6.55, 19.785], [10.062, 0.217, 14.667], [5.454, 2.834, 17.339], [3.082, 9.409, 19.581], [2.229, 9.398, 17.082], [4.705, 4.524, 19.476], [3.178, 8.2, 21.873], [5.628, 5.447, 17.238], [2.862, 4.274, 18.122], [8.212, 4.408, 18.088], [4.725, 7.092, 15.602], [0.605, 7.798, 17.813], [0.141, 5.703, 13.009], [8.542, 9.348, 15.811], [9.963, 8.037, 19.974], [3.745, 4.566, 13.277], [7.435, 3.644, 12.774], [4.968, 3.042, 12.233], [0.719, 8.516, 14.888], [4.613, 6.038, 10.047], [7.11, 3.811, 15.615], [0.71, 1.205, 22.099], [4.546, 4.417, 15.177], [0.236, 4.694, 17.591]]}, "structure_after_r2SCAN": {"cell_angstrom": [10.5, 10.5, 31.0], "elements": "O Si Si O O Si Si O O Si O O O O O O Si Si O O O O O Si O O O O O Si O O Si Si Si O O O O O Si O Si O O Si O Si O O O O O O Si Si Si O Si O Si O O O O O Si Si Si O O O O O Hf O O O O O Hf O Hf O Hf O O O O Hf O O O O O Hf O Hf Hf O Hf O O Hf Hf O O O O Hf O O Hf O O Hf Hf O Hf Hf O Hf Hf O O O Hf O O O O Hf O Hf O O Hf Hf O O O O O O O O La La Lu Lu O Lu O O Lu La O O O O La O La O Lu Lu La O O O O O O O", "tags": "100010010110110111110011000011111010011100101100100110011100101100100111222212212121221211222221122221211212112212211212111111212112211222111111111111111111111111111111111111", "positions_angstrom": [[1.17, 2.102, 10.997], [0.858, 0.258, 6.666], [0.683, 7.931, 6.318], [0.767, 7.976, 7.949], [5.939, 5.598, 19.509], [5.648, 7.048, 6.573], [1.409, 3.101, 6.731], [3.023, 0.097, 17.502], [6.904, 7.275, 5.521], [5.257, 6.699, 11.285], [1.667, 3.713, 12.958], [8.52, 2.298, 8.194], [3.199, 1.737, 12.586], [3.542, 1.799, 9.976], [2.857, 6.079, 8.038], [5.246, 0.366, 11.584], [2.114, 7.794, 13.965], [5.668, 3.506, 15.804], [9.964, 9.807, 12.628], [2.204, 9.049, 9.99], [10.346, 3.455, 6.473], [1.143, 9.414, 5.784], [8.45, 2.691, 10.935], [9.309, 9.396, 11.274], [4.306, 6.373, 5.917], [8.108, 4.556, 6.972], [7.948, 8.412, 7.605], [8.141, 2.042, 5.721], [7.839, 10.113, 11.29], [7.682, 2.591, 9.556], [8.571, 5.458, 11.806], [2.575, 4.216, 10.207], [2.707, 8.098, 11.159], [8.178, 8.204, 5.985], [6.488, 0.075, 10.577], [1.36, 10.481, 8.189], [1.685, 6.778, 5.79], [0.912, 1.325, 13.826], [6.149, 9.398, 9.537], [2.038, 8.555, 12.533], [8.206, 0.493, 6.274], [6.148, 6.028, 7.721], [7.522, 8.606, 16.885], [6.993, 0.261, 7.369], [9.23, 7.759, 11.167], [4.339, 1.706, 11.41], [1.627, 2.932, 8.318], [8.802, 3.104, 6.797], [10.102, 9.657, 9.868], [5.395, 8.51, 7.302], [6.852, 3.969, 9.223], [6.572, 1.427, 9.717], [2.174, 6.619, 10.638], [9.749, 0.4, 6.788], [2.838, 5.842, 6.444], [2.164, 2.661, 9.82], [8.236, 6.579, 10.72], [5.321, 5.858, 12.667], [6.639, 9.308, 8.038], [1.596, 1.596, 6.098], [1.581, 2.109, 12.633], [2.412, 4.269, 6.158], [4.307, 8.017, 11.384], [6.283, 7.565, 16.692], [9.667, 7.594, 5.795], [8.064, 9.692, 5.279], [3.039, 5.662, 9.612], [0.899, 9.18, 9.039], [7.376, 5.182, 8.289], [8.419, 6.056, 9.189], [9.417, 3.881, 13.748], [6.725, 7.13, 10.847], [4.632, 5.347, 23.463], [4.302, 7.096, 25.274], [3.154, 8.846, 24.848], [7.111, 3.597, 25.228], [6.255, 1.782, 19.329], [9.555, 7.099, 25.271], [7.154, 8.85, 23.268], [3.074, 6.478, 16.788], [0.49, 0.097, 23.742], [0.806, 3.626, 21.679], [5.746, 3.596, 23.749], [8.457, 5.785, 15.933], [3.156, 1.846, 24.846], [1.859, 3.602, 25.224], [0.685, 5.033, 19.436], [7.16, 5.341, 23.266], [0.988, 1.926, 19.512], [7.034, 8.825, 21.17], [4.63, 1.847, 23.455], [4.628, 8.849, 23.463], [9.881, 5.35, 23.458], [1.857, 0.097, 25.214], [9.554, 3.602, 25.274], [2.024, 8.912, 20.995], [8.322, 7.303, 20.992], [8.41, 5.347, 24.851], [5.745, 0.099, 23.753], [9.552, 0.092, 25.27], [8.408, 1.848, 24.856], [8.532, 7.699, 17.893], [1.904, 1.851, 23.262], [2.086, 1.916, 21.201], [9.932, 7.161, 16.054], [7.16, 1.847, 23.27], [3.109, 0.19, 20.756], [9.88, 1.851, 23.466], [0.474, 9.085, 19.615], [10.022, 0.376, 19.922], [9.874, 8.847, 23.453], [7.113, 7.096, 25.22], [9.755, 3.421, 19.112], [1.904, 8.844, 23.261], [1.909, 5.346, 23.261], [7.137, 1.731, 21.104], [7.206, 5.493, 21.129], [4.299, 0.101, 25.274], [4.441, 7.047, 19.964], [3.156, 5.346, 24.849], [9.248, 1.708, 15.653], [9.307, 3.867, 15.727], [1.982, 5.23, 21.088], [8.61, 5.123, 19.696], [3.279, 3.469, 20.873], [2.665, 6.278, 13.626], [0.495, 3.601, 23.747], [9.448, 1.301, 18.271], [1.861, 7.099, 25.218], [8.262, -0.213, 20.6], [0.715, 7.014, 21.452], [8.408, 8.846, 24.85], [7.11, 0.101, 25.229], [1.794, 5.147, 17.582], [5.857, 7.013, 21.656], [4.301, 3.592, 25.269], [0.494, 7.1, 23.743], [5.742, 7.098, 23.75], [8.987, 2.29, 20.638], [0.654, -0.737, 16.274], [6.355, 3.617, 21.514], [5.953, 0.095, 21.644], [7.0, -0.464, 17.378], [5.848, 8.52, 19.592], [0.4, 5.345, 15.512], [3.077, 8.466, 15.052], [4.793, -0.078, 18.845], [1.379, 1.517, 16.899], [7.332, 5.727, 17.77], [7.623, 1.572, 17.117], [3.142, 5.574, 19.3], [9.963, -0.114, 14.616], [5.47, 2.227, 16.764], [3.148, 8.449, 19.231], [2.234, 8.629, 17.145], [4.673, 3.601, 18.87], [3.197, 7.131, 21.465], [5.631, 4.82, 16.809], [2.859, 3.481, 17.454], [8.206, 3.644, 17.674], [4.699, 6.576, 15.269], [0.613, 7.041, 17.648], [0.218, 5.52, 13.016], [8.519, 8.734, 15.568], [10.0, 7.029, 19.652], [3.719, 4.319, 12.825], [7.377, 3.677, 12.658], [5.156, 3.06, 11.748], [0.526, 7.717, 14.392], [4.576, 5.791, 10.103], [7.149, 3.345, 15.135], [0.688, 0.176, 21.647], [4.607, 3.965, 14.661], [0.238, 3.629, 17.286]]}, "run_times": ["melt and quench of 2 cells with the learned potential PET-MAD, 64 runs (174 atoms): 2,757 to 5,370 s each on 4 vCPUs (AMD EPYC, Intel Xeon).", "r²SCAN relaxation, 128 runs (174 atoms): 119 to 1,285 s each on 16 vCPUs (AMD EPYC, Intel Xeon).", "HSE06 single point, 3 runs (174 atoms): 583 to 1,109 s each on 16 vCPUs (AMD EPYC, Intel Xeon)."]}